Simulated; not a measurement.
{"formula": "CaY2Mg", "space_group": "P4mm", "property": "a calculation that gave no result", "of": {"calculation": "magnetocrystalline anisotropy", "settings": {"functional": "r2SCAN", "self-consistent": false}}, "method": {"name": "magnetocrystalline anisotropy, for the crystal as relaxed in r²SCAN", "program": "dft"}, "notes": ["The remaining notes are on the crystal's structure and ground state.", "r²SCAN can give a metal moments that are too large, or that the real one lacks, and can choose the wrong order."], "caution": "The crystal's structure or ground state is in some doubt; see the notes after the results.", "structure": {"cell": {"a": 3.696, "c": 9.606}, "sites": [["Ca", "1a", 0, 0, 0], ["Y", "1a", 0, 0, 0.4519], ["Y", "1b", 0.5, 0.5, 0.7019], ["Mg", "1b", 0.5, 0.5, 0.234]], "relaxed_in": "r²SCAN", "starting_structure": "a calculated one from the Alexandria database"}, "ground_state": {"method": "r²SCAN", "program": "dft", "energy_above_hull_meV_per_atom": 56, "magnetic_order": "ferromagnetic", "kind_of_order_is_decided_in_this_method": false}, "notes_on_the_results": {"notes": ["The anisotropy is not settled, since the spins' response to spin–orbit coupling could not be solved.", "The remaining notes are on the crystal's structure and ground state.", "The magnetic order is undecided, since the lowest states are too close to rank with confidence."]}, "run_times": {"this_calculation": ["r²SCAN single point with force-theorem magnetic anisotropy, stopped by an error (4 atoms, 288 k-points, spin-polarised): 19 s on 16 vCPUs (Intel Xeon)."]}}